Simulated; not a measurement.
{"formula": "K3LiCu2F9", "space_group": "P-3m1", "property": "altermagnetism and spin splitting", "method": {"name": "r²SCAN", "program": "dft", "known_error": "Its classing of a given order agreed with a second analysis for all 137 antiferromagnets in our tests, so it is as sure as the calculated order and structure."}, "notes": ["These values belong to the calculated collinear order, which may well not be the real one, and another order would have others.", "The remaining notes are on the crystal's structure and ground state.", "r²SCAN can choose the wrong magnetic order, or give one to a crystal that really has none."], "caution": "The crystal's structure or ground state is in some doubt; see the notes after the results.", "structure": {"cell": {"a": 5.599, "c": 6.879}, "sites": [["K", "1a", 0, 0, 0], ["K", "2d", "1/3", "2/3", 0.3467], ["Li", "1b", 0, 0, 0.5], ["Cu", "2d", "1/3", "2/3", 0.8323], ["F", "3e", 0.5, 0, 0], ["F", "6i", 0.17, 0.83, 0.6762]], "relaxed_in": "r²SCAN", "starting_structure": "a calculated one from the Alexandria database"}, "values": {"is_altermagnet": false, "largest_spin_moment_within_a_sphere_μB": 0.98}, "ground_state": {"method": "r²SCAN", "program": "dft", "energy_above_hull_meV_per_atom": 14, "magnetic_order": "antiferromagnetic"}, "notes_on_the_results": {"notes": ["In the calculated order, spins are opposed in 2/3 of the Cu–Cu pairs at 3.97 Å and in 2/3 at 5.60 Å. The real crystal's pattern can be another.", "It isn't an altermagnet, since a translation takes one spin's atoms to the other's, which makes the two spins' bands the same at every k-point. None of the orders that were searched is one.", "The remaining notes are on the crystal's structure and ground state.", "In its magnetic order, a distortion strains the crystal by up to 1.5% and shifts atoms by up to 0.06 Å, which is averaged out in the structure that is given.", "Without a U, the gap in r²SCAN of a compound with moments on an open d shell can be several times too narrow."]}}